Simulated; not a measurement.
{"formula": "CsLiCdBr4", "space_group": "P2_1/m", "property": "spin–orbit splittings at the band edges", "method": {"name": "r²SCAN with spin–orbit coupling", "program": "dft", "known_error": "In our tests on 11 semiconductors with no atom heavier than tellurium, r²SCAN's split-off energies were typically 5% under the measured ones (in Carrier and Wei, arXiv:cond-mat/0403409), while its gaps are usually too narrow, and its spin splittings have had only one test against measurement (Sakano et al., arXiv:1205.3005)."}, "notes": ["The bands, and so the gap, were made self-consistent with spin–orbit coupling, with no atom moved.", "The crystal has an inversion, which with time reversal keeps every level twofold, so no band's spins are split.", "The remaining notes are on the crystal's structure and ground state.", "The gap of a halide in r²SCAN+rVV10 is typically 25 to 35% too narrow, by our tests."], "structure": {"cell": {"a": 6.555, "b": 7.527, "c": 9.377, "beta": 103.91}, "sites": [["Cs", "2e", 0.234, 0.25, 0.072], ["Li", "2e", 0.3328, 0.25, 0.6763], ["Cd", "2e", 0.823, 0.25, 0.6301], ["Br", "2e", 0.4627, 0.25, 0.4486], ["Br", "2e", 0.6653, 0.25, 0.879], ["Br", "4f", 0.0993, -0.005, 0.7119]], "relaxed_in": "r²SCAN+rVV10", "starting_structure": "a calculated one from the Alexandria database"}, "values": {"r²SCAN_gap_without_the_coupling_eV": 3.55, "r²SCAN_gap_with_the_coupling_eV": 3.49, "valence_top_at": "Γ", "conduction_bottom_at": "Γ", "valence_spin_splitting_meV": 0, "valence_spin_splitting_coefficient_α_eV_Å": 0, "conduction_spin_splitting_meV": 0, "conduction_spin_splitting_coefficient_α_eV_Å": 0}, "ground_state": {"method": "r²SCAN+rVV10", "program": "dft", "energy_above_hull_meV_per_atom": 61, "magnetic_order": "none"}, "notes_on_the_results": {"notes": ["Without the coupling, neither edge is a threefold level that lies clear of the other bands, so no split-off energy is given."]}, "run_times": {"this_property": ["r²SCAN single point (14 atoms, 24 k-points): 11 s on 4 vCPUs (Intel Xeon).", "r²SCAN single point (14 atoms, 90 k-points): 11 s on 16 vCPUs (Intel Xeon).", "r²SCAN single point with band energies (14 atoms, 24 k-points, bands at 81 k-points): 14 s on 16 vCPUs (Intel Xeon).", "r²SCAN single point with band energies (14 atoms, 24 k-points, bands at 21 k-points): 23 s on 4 vCPUs (Intel Xeon).", "r²SCAN+SOC single point with band energies (14 atoms, 24 k-points, with a search for the band edges over many further k-points): 29 s on 16 vCPUs (Intel Xeon).", "Together these used 17 vCPU-minutes."]}}